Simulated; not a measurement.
{"formula": "Mg2Cd2TeSe3", "space_group": "C2", "property": "point defect", "of": {"defect": "Li on Mg's site"}, "method": {"name": "r²SCAN+rVV10 supercell at one k-point, searched from several starting structures in PBEsol, corrected for its size, and set against HSE06's band edges", "program": "VASP 6.6.1, with our DFT code for the band edges and the permittivity, and pydefect 0.10.1 for the correction", "known_error": "Twenty-four acceptors' levels were 0.26 eV from measured ones on average, and mostly too deep, and localised holes were up to 0.8 eV too deep; formation energies were 0.5 eV off for Schottky and Frenkel pairs, nearly all in halides, and a like calculation of neutral oxygen vacancies was 0.8 eV off."}, "notes": ["Charges from +1 to −1 were calculated, in a supercell of 48 atoms whose images lie 11.5 Å apart. There, at one mean-value k-point, away from Γ, VASP relaxed nine defect structures with PBEsol, and then, with r²SCAN+rVV10, the best at each charge that the defect held. A relaxation stops, often at its first step in the second functional, once it is predicted to gain under 4 meV more in the first or 8 meV in the second, and that gain is counted. One that runs out of steps may have up to 50 meV left. The size correction (after Kumagai and Oba) uses a static permittivity of 8.2 to 8.3 by axis.", "Only the nearest neighbours are listed, so longer bonds may be left out.", "The remaining notes are on the crystal's structure and ground state.", "The gap in r²SCAN+rVV10 is typically 20 to 30% too narrow, by our tests.", "With spin–orbit coupling a gap in r²SCAN+rVV10 is usually too narrow, so it needn't be nearer the real one than the gap without."], "caution": "Some of these results are doubtful; see the notes after them.", "structure": {"cell": {"a": 13.672, "b": 6.128, "c": 6.129, "beta": 116.44}, "sites": [["Mg", "4c", 0.132, 0, 0.3975], ["Cd", "4c", 0.128, 0.4753, 0.8691], ["Te", "2a", 0, 0.7496, 0], ["Se", "2b", 0, 0.2245, 0.5], ["Se", "4c", 0.25, 0.2359, 0.2595]], "relaxed_in": "r²SCAN+rVV10", "starting_structure": "a calculated one from the Open Quantum Materials Database"}, "values": {"host_band_gap_eV": 2.38, "stable_charges": [0, -1], "further_charges_may_be_stable": true, "transition_levels": [{"charges": "0/-1", "above_valence_band_eV": 0.68, "below_conduction_band_eV": 1.7, "kind": "hole localised at the defect"}], "formation_energy_with_fermi_level_at_valence_band_top_eV": {"+1": 1.57, "0": 0.86, "-1": 1.54}, "formation_energy_with_fermi_level_in_mid_gap_eV": 0.35, "growth_for_these_energies": {"favours_the_defect": "most", "chemical_potentials_from_elements_at_0_K_eV": {"Li": -1.92, "Mg": -2.53}, "in_equilibrium_with": ["the phases into which the crystal would decompose, in its place", "elemental Te", "solid CdSe from the Materials Project", "solid CdTe from the Materials Project", "solid MgSe from the Materials Project", "solid Li₂Se from the Materials Project"]}, "unpaired_electrons": {"0": 1, "-1": 0}, "capture_of_a_carrier": {"charge_before": 0, "captures": "electron", "zero_phonon_line_eV": 1.7, "relaxation_energy_eV": 0.47, "mean_phonon_energy_meV": 22, "huang_rhys_factor": 21.2, "classical_barrier_to_nonradiative_capture_eV": 0.8, "emission_peak_if_radiative_eV": 1.23, "emission_width_at_300_K_eV": 0.38}}, "ground_state": {"method": "r²SCAN+rVV10", "program": "our DFT code", "energy_above_hull_meV_per_atom": 49, "magnetic_order": "none"}, "notes_on_the_results": {"notes": ["Aligned by the mean electrostatic potential, HSE06's valence-band top lies 0.28 eV below r²SCAN+rVV10's, and its conduction-band bottom 0.14 eV above r²SCAN+rVV10's, whose gap is 1.96 eV with the supercell's settings. These values leave out spin–orbit coupling, which narrows the ground state's gap by 0.15 eV. Unless it is said below, a deep level stays put while those edges move, so its depth changes by that edge's shift.", "At the level (0/−1) the hole is localised on a single Te (one with 2 Cd, 1 Li and 1 Mg neighbours). Its energy is taken from the orbital that it empties, in the distorted cell with that orbital filled, since r²SCAN would spread it out, and moves with the valence-band top from r²SCAN to HSE06. It isn't known whether the defect can turn positive, since no starting structure put a second hole into the first one's distortion.", "At a charge of −1, it has 3 Se at 2.50 to 2.52 Å and 1 Te at 2.71 Å, where Mg had 3 Se at 2.57 Å and 1 Te at 2.76 Å. At a charge of 0 the defect has the localised hole. 62% of its orbital is on one Te. The Te's bond to Li, of 2.71 Å, lengthens by 0.49 Å, its bond to Mg, of 2.74 Å, lengthens by 0.08 Å, and its 2 bonds to Cd, of 2.77 Å, lengthen by 0.09 Å. The Te moves 0.34 Å relative to those neighbours.", "At a charge of +1 it or the atoms near it can rearrange, but the best such structure that was found misses being stable by 0.70 eV where it comes nearest: it has 3 Se at 2.39 to 2.56 Å and 1 Te at 2.60 Å, where Mg had 3 Se at 2.57 Å and 1 Te at 2.76 Å, and lies 0.5 Å off the site, and 2 Se atoms have moved 0.9 to 1.0 Å off their sites, and two Se have formed a bond of 2.43 Å.", "These energies put the crystal 49 meV per atom above its competing phases of other formulas, so it is taken as level with them, which narrows the chemical potentials' range or fixes them.", "At a charge of 0 the defect can capture an electron from the conduction-band bottom, which frees 1.70 eV. The atoms then move, by 5.0 amu^½ Å in mass-weighted distance, and give 0.47 eV to phonons, so the emission peaks at 1.23 eV. Of that relaxation, 0.10 eV is the correction for the cell's size, mostly for the ions' polarisation beyond it. The motion and its forces are only those within the cell. By the forces that set off that motion, the phonons' mean energy is 22 meV, and so the Huang–Rhys factor is 21. That makes the band 0.24 eV wide at half its height in the cold, and 0.38 eV at 300 K. The two states' parabolas cross 0.80 eV up, which is the classical barrier to capture without light. Any error in HSE06's gap passes into these energies. Stiff modes rule the phonons' mean energy, so the Huang–Rhys factor is a lower bound. In our tests in GaN, this method's emission peaks were 0.15 to 0.9 eV too low.", "With the Fermi level less than 0.84 eV below the conduction-band bottom its energy is below zero, so it would form until it had pushed the Fermi level back."]}, "run_times": {"this_property": ["Our DFT code, r²SCAN single point, 2 runs (8 atoms): 8 s (36 k-points) and 30 s (200 k-points) on 4 vCPUs.", "Our DFT code, r²SCAN single point with band energies (8 atoms, 36 k-points, bands at 106 k-points): 9 s on 16 vCPUs (AMD EPYC).", "Our DFT code, r²SCAN single point with band energies, 2 runs (8 atoms): 8 s (75 k-points, bands at 4 k-points) and 13 s (36 k-points, bands at 5 k-points) on 4 vCPUs.", "Our DFT code, HSE06 single point (8 atoms, 48 k-points): 44 s on 16 vCPUs (AMD EPYC).", "Our DFT code, r²SCAN DFPT Γ-point phonons, permittivity and Born charges with their ground state (8 atoms, 72 k-points, 7×7×7 k-mesh for the density and further k-points of its own for the field's response): 2.6 min on 16 vCPUs (AMD EPYC).", "pydefect, finite-size charge corrections, 11 runs: 2 to 3 s each on 4 vCPUs (AMD EPYC), summing to 30 s.", "Its runs, timed or not, include those on the perfect crystal, and any on an element, but not those behind its hull of competing phases."]}}